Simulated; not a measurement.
{"formula": "BiSiSe3", "space_group": "R-3", "property": "refractive index and optical absorption", "method": {"name": "r²SCAN with spin–orbit coupling, by independent particles, with the shift that would give HSE06's gap without the coupling, and without excitons, local fields or phonons", "program": "dft", "known_error": "In our tests it missed 15 measured gaps of compounds of Tl, Pb or Bi by 0.4 eV on average, mostly too low, and eight refractive indices were 4% too high."}, "notes": ["Each transition is smeared by 0.1 eV, which limits how well an onset is placed.", "Local fields would lower the index and the absorption most for light polarised perpendicular to its layers. In our tests on four layered semiconductors, that index less the one within the layers was 0.2 to 0.6 too high, so a large birefringence may be half the real one, and a small one many times too small or of the wrong sign.", "The remaining notes are on the crystal's structure and ground state.", "The ground state's two gaps alone don't show whether spin–orbit coupling has inverted the bands.", "Without spin–orbit coupling, the gap in r²SCAN+rVV10 of a compound of Pb, Bi or Po can be far wider than the real one, as it is in PbTe and Bi₂Te₃.", "With spin–orbit coupling a gap in r²SCAN+rVV10 is usually too narrow, unless the bands are inverted, so it needn't be nearer the real one than the gap without."], "structure": {"cell": {"a": 6.797, "c": 20.546}, "sites": [["Bi", "6c", 0, 0, 0.167], ["Si", "6c", 0, 0, 0.4442], ["Se", "18f", 0.0017, 0.3206, 0.5908]], "relaxed_in": "r²SCAN+rVV10", "starting_structure": "a guess, made by putting other elements into another crystal's structure, and relaxing or resizing it with learned potentials"}, "values": {"refractive_index_at_long_wavelengths": 3.43, "electronic_permittivity": 11.8, "refractive_index_at_589_nm": 4.17, "refractive_index_at_589_nm_by_polarisation": {"across c": 4.31, "along c": 3.9}, "birefringence_at_long_wavelengths": 0.276, "birefringence_at_589_nm": 0.408, "abbe_number": null, "onset_of_direct_absorption_at_1_per_μm_eV": 1.01, "onset_above_band_gap_eV": 0.25, "onset_of_direct_absorption_at_10_per_μm_eV": 1.84, "direct_absorption_at_589_nm_per_μm": 19, "efficiency_of_an_ideal_solar_cell_0.5_μm_thick_by_direct_absorption_percent": 21.1}, "ground_state": {"method": "r²SCAN+rVV10", "program": "dft", "energy_above_hull_meV_per_atom": 0, "magnetic_order": "none"}, "notes_on_the_results": {"notes": ["Every transition is moved up by 0.23 eV, which without the coupling would make the least direct gap 1.30 eV, as in HSE06. The coupling narrows r²SCAN's least direct gap by 0.54 eV, to 0.53 eV, which the shift makes 0.76 eV. It narrows r²SCAN's band gap by 0.54 eV, and the same change turns the 1.30 eV in HSE06 into 0.76 eV.", "All polarisations reach 1 per μm together, at 1.01 eV.", "Up to 8 eV, the mean ε₂, smoothed, has peaks of 14 at 2.6 eV, 12 at 3.6 eV, 13 at 4.5 eV and 7.1 at 6.7 eV.", "Light of 589 nm lies above the direct gap, so the index there is the real part of a complex one, which we haven't tested and which can change fast with the wavelength. The mean index doesn't rise from 656 nm to 486, where it is 4.10 and 3.98, so it has no Abbe number.", "Sunlight (AM1.5G) offers 56.9 mA/cm² above the band gap of 0.76 eV, of which a film 500 nm thick on a mirror, with no reflection at its front, absorbs 48.0. With only the radiative loss of a perfect absorber with that gap, a film's efficiency would be 21.1%.", "Without the coupling, by the same functional and shift, absorption would reach 1 per μm at 1.61 eV, which is 0.31 eV above its band gap of 1.30 eV; the spread between polarisations would be 0.40 eV; at 589 nm the absorption would be 2.9 per μm and the index 3.95; a film's efficiency would be 20.9%."]}, "run_times": {"this_property": ["r²SCAN single point, 2 runs (10 atoms): 4 s (50 k-points) and 8 s (196 k-points) on 4 vCPUs (AMD EPYC).", "r²SCAN single point with band energies, 2 runs (10 atoms, 50 k-points): 4 s (bands at 3 k-points) and 8 s (bands at 36 k-points) on 4 vCPUs (AMD EPYC).", "HSE06 single point with band energies (10 atoms, 4×4×4 k-mesh, bands at 1 k-point): 38 s on 16 vCPUs (AMD EPYC).", "r²SCAN+SOC single point with band energies (10 atoms, 50 k-points, with a search for the band edges): 2.1 min on 16 vCPUs (Intel Xeon).", "r²SCAN+SOC ground state and band symmetries (10 atoms, 4×4×4 k-mesh): 32 s on 16 vCPUs (Intel Xeon).", "r²SCAN+SOC single point with independent-particle optics (10 atoms, 81 k-points, 648-point k-mesh for the optics, 100 empty bands): 8.1 min on 16 vCPUs (AMD EPYC).", "r²SCAN single point with independent-particle optics (10 atoms, 81 k-points, 648-point k-mesh for the optics, 50 empty bands): 61 s on 16 vCPUs (Intel Xeon).", "r²SCAN single point with independent-particle optics (10 atoms, 4×4×4 k-mesh, 50 empty bands): 4.7 min on 4 vCPUs (AMD EPYC).", "Together these used 3.6 vCPU-hours."]}}